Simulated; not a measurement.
{"material": "amorphous As₃₁Ge₉Te₆₀", "family": "selector and phase-change alloys", "design": {"base": "Te", "second": "Ge", "second_percent": 9, "third": "As", "third_percent": 31, "fourth": null, "fourth_percent": 0}, "nominal_atomic_percent": {"As": 31.0, "Ge": 9.0, "Te": 60.0}, "method": "One cell of this glass, which learned potentials quenched from the melt and DFT then relaxed. One cell's values scatter about the glass's. The melts were cooled under a load, which was chosen to bring six trial glasses near their measured densities. So fast a quench leaves more disorder than a real glass has, and the composition may really crystallise or unmix. VASP then calculated the cells in r²SCAN+rVV10 at one k-point, without spin. A cell counts as relaxed if no force is over 0.15 eV/Å. A learned potential proposes how the ions follow a strain or a field, and directions in which it slides are pinned. That can leave one cell's modulus a fifth too high. The moduli are Voigt's averages, an upper bound. Neighbours are counted within 0.4 Å of the sum of their covalent radii but not across four-membered rings, and their means are over the atoms. The mean bond length averages each kind of bond's median. The formation energy is from the elements' crystals and molecules, whose runs had their own cutoff and k-meshes, with no correction. The electrons' responses are plain r²SCAN's. The spectrum is of independent electrons on a finer mesh, with the empty bands raised by HSE06's shift. Tauc's line is fitted where α is 100,000 to 400,000 per cm. The index is at 1550 nm, from that spectrum alone. The index leaves out the defects' absorption, below the Tauc gap or under 0.25 eV in r²SCAN. A nearly gapless cell's index can be a fifth from the others'.", "check_against_measurements": {"summary": "Against measurements on chalcogenide films and glasses, this method's mean error, and its root-mean-square error in a change, were: density 3% low and 4% (32 cases, and 1 with no value); Young's modulus 14% low and 20% (32 cases); index 7% high and 11% (18 cases); dielectric constant κ 4% high and 24% (8 cases, and 2 with no value); Tauc gap 22% low and 29% (27 cases). Over amorphous materials of all sorts, they were 1% high and 2% for 50 bond lengths, and 1% high and 13% for 53 coordination numbers. Between like materials the Tauc gap did no better than predicting no change. There were too few cases to judge dielectric constant κ. No formation energy or thermal conductivity was compared.", "properties": {"density": {"bar": "met", "least_change_taken_as_resolved": "10%"}, "Young's modulus": {"bar": "missed, with an error in a change of 20%, against a bar of 13% and 44% for predicting no change", "least_change_taken_as_resolved": "22%"}, "refractive index": {"bar": "missed, with an error in a change of 11%, against a bar of 3.5% and 22% for predicting no change", "least_change_taken_as_resolved": "13%"}, "mean bond length": {"bar": "missed, with an error in a change of 2.7% among films, against a bar of 2% and 22% for predicting no change", "least_change_taken_as_resolved": "4%"}, "mean coordination number": {"bar": "missed, with an error in a change of 13% (15% among films), against a bar of 10% and 69% for predicting no change", "least_change_taken_as_resolved": "17%"}}, "failed": {"Tauc gap, between like materials": "an error in a change of 29%, against a bar of 9% and 24% for predicting no change"}}, "atoms_in_the_cell": {"As": 32, "Ge": 9, "Te": 61}, "density_g_per_cm3": 5.351, "youngs_modulus_gpa": 20.765, "mean_coordination": 2.549, "mean_bond_length_angstrom": 2.649, "formation_energy_ev_per_atom": 0.091, "refractive_index": 4.119, "tauc_gap_ev": 0.75, "bulk_modulus_gpa": 15.874, "shear_modulus_gpa": 8.099, "hse06_gap_between_levels_at_gamma_ev": 1.07, "failures": ["It gave no response to a field. The electrons didn't reach self-consistency."], "structure_from_the_learned_potential": {"cubic_cell_side_angstrom": 14.765, "positions_angstrom": {"As": [[4.378, 1.062, 10.414], [7.873, 8.281, 11.739], [10.281, 0.113, 0.917], [5.603, 9.711, 7.266], [12.817, 12.754, 13.62], [6.804, 9.058, 3.31], [6.05, 11.226, 9.164], [2.658, 4.58, 2.149], [5.158, 9.966, 11.111], [3.038, 11.335, 11.013], [13.609, 10.927, 6.436], [0.234, 12.544, 7.73], [1.952, 4.711, 9.249], [6.773, 0.514, 10.837], [12.883, 13.427, 10.434], [1.58, 2.426, 8.367], [13.554, 12.563, 2.502], [0.223, 7.126, 14.471], [6.237, 0.445, 3.445], [14.291, 11.441, 9.826], [5.162, 3.086, 9.141], [12.415, 1.327, 0.894], [12.656, 10.06, 8.562], [0.397, 8.951, 6.422], [8.589, 8.12, 4.791], [0.649, 1.499, 3.444], [7.345, 2.89, 10.301], [6.379, 5.798, 2.619], [3.956, 12.614, 9.077], [6.692, 3.716, 12.517], [13.43, 9.039, 14.156], [4.005, 1.51, 3.653]], "Ge": [[2.909, 8.512, 2.289], [12.909, 1.421, 3.279], [14.597, 7.579, 10.604], [0.359, 5.255, 5.745], [7.413, 2.465, 2.66], [0.639, 11.204, 1.688], [4.243, 5.506, 3.778], [8.027, 9.34, 6.851], [13.829, 14.151, 0.637]], "Te": [[3.771, 13.08, 12.821], [3.707, 7.908, 4.681], [5.204, 7.559, 8.692], [10.751, 9.526, 4.267], [14.435, 2.853, 6.56], [9.219, 10.362, 12.553], [6.075, 1.741, 7.041], [0.244, 2.176, 10.64], [8.047, 4.521, 4.224], [5.635, 14.693, 0.971], [5.261, 5.793, 11.799], [12.524, 8.78, 11.695], [8.948, 2.349, 0.561], [2.605, 11.478, 7.105], [6.575, 7.684, 14.065], [6.477, 11.857, 12.516], [10.615, 14.358, 13.11], [10.423, 7.022, 0.697], [2.812, 4.321, 12.814], [14.131, 5.252, 9.511], [1.768, 7.392, 12.361], [0.333, 8.85, 2.686], [0.496, 2.929, 14.343], [1.285, 8.982, 8.992], [9.137, 11.699, 6.652], [6.471, 5.919, 6.757], [0.94, 13.97, 4.657], [6.456, 11.495, 4.328], [1.44, 0.535, 0.952], [11.788, 14.155, 4.534], [3.487, 14.73, 5.711], [12.446, 0.145, 8.33], [11.842, 3.686, 4.023], [11.842, 7.269, 3.155], [2.483, 6.034, 7.052], [11.617, 11.626, 0.967], [9.396, 0.7, 5.116], [7.419, 12.44, 0.676], [8.683, 12.687, 3.194], [9.438, 8.255, 8.817], [0.311, 5.262, 3.114], [10.2, 1.198, 9.569], [10.946, 5.233, 10.636], [4.462, 2.021, 12.866], [2.857, 12.192, 2.613], [13.3, 7.104, 6.279], [7.273, 14.38, 8.446], [11.739, 4.588, 0.328], [10.645, 2.811, 6.377], [3.89, 3.505, 5.424], [0.586, 10.866, 13.837], [8.26, 9.418, 1.063], [8.736, 5.551, 8.386], [9.089, 6.059, 12.577], [5.669, 3.729, 1.141], [0.496, 14.283, 11.296], [4.196, 10.332, 1.009], [3.441, 6.588, 0.659], [10.441, 11.402, 9.119], [11.022, 2.581, 11.851], [13.629, 5.267, 13.19]]}}, "structure_relaxed_by_dft": {"cubic_cell_side_angstrom": 14.981, "positions_angstrom": {"As": [[4.398, 1.137, 10.497], [7.876, 8.245, 11.972], [10.442, 0.186, 0.954], [5.769, 9.872, 7.343], [12.92, 13.045, 13.826], [6.996, 8.991, 3.394], [6.159, 11.446, 9.25], [2.642, 4.594, 2.234], [5.432, 10.164, 11.254], [3.257, 11.463, 11.306], [13.849, 11.027, 6.601], [0.241, 12.68, 7.911], [1.96, 4.832, 9.419], [6.771, 0.58, 11.035], [13.183, 13.642, 10.594], [1.645, 2.556, 8.476], [13.808, 12.743, 2.522], [0.119, 7.192, 14.677], [6.311, 0.573, 3.55], [14.478, 11.585, 10.017], [5.267, 3.161, 9.218], [12.596, 1.393, 0.958], [12.862, 10.175, 8.736], [0.44, 9.084, 6.638], [8.851, 8.177, 4.896], [0.627, 1.478, 3.49], [7.409, 2.948, 10.419], [6.375, 5.879, 2.536], [3.997, 12.772, 9.294], [6.689, 3.804, 12.633], [13.589, 9.166, 14.307], [4.046, 1.65, 3.747]], "Ge": [[2.948, 8.572, 2.299], [13.069, 1.407, 3.356], [14.876, 7.657, 10.761], [0.439, 5.363, 5.861], [7.499, 2.539, 2.604], [0.65, 11.366, 1.603], [4.289, 5.545, 3.823], [8.211, 9.434, 6.945], [13.978, 14.408, 0.687]], "Te": [[4.009, 13.373, 12.893], [3.697, 7.948, 4.718], [5.317, 7.737, 8.77], [10.969, 9.645, 4.357], [14.669, 2.971, 6.697], [9.263, 10.338, 12.727], [6.214, 1.772, 7.17], [0.384, 2.109, 10.765], [8.139, 4.644, 4.074], [5.561, 0.041, 1.143], [5.301, 5.895, 11.949], [12.759, 8.843, 11.842], [8.988, 2.314, 0.465], [2.65, 11.66, 7.271], [6.635, 7.713, 14.322], [6.804, 12.01, 12.63], [10.751, 14.624, 13.374], [10.526, 7.179, 0.741], [2.788, 4.433, 13.017], [14.342, 5.289, 9.75], [1.744, 7.507, 12.629], [0.381, 9.011, 2.646], [0.463, 3.115, 14.485], [1.34, 9.157, 9.199], [9.307, 11.821, 6.823], [6.542, 6.151, 6.803], [1.022, 14.151, 4.656], [6.591, 11.43, 4.452], [1.367, 0.639, 1.002], [11.93, 14.349, 4.598], [3.549, 14.933, 5.712], [12.688, 0.135, 8.487], [12.001, 3.693, 4.144], [12.08, 7.452, 3.127], [2.536, 6.17, 7.23], [11.85, 11.864, 0.983], [9.58, 0.701, 5.257], [7.284, 12.758, 0.738], [8.629, 12.758, 3.182], [9.555, 8.332, 8.956], [0.365, 5.445, 3.245], [10.406, 1.124, 9.705], [11.055, 5.346, 10.772], [4.457, 2.127, 12.959], [2.918, 12.353, 2.387], [13.582, 7.231, 6.39], [7.324, 14.592, 8.666], [11.883, 4.747, 0.434], [10.856, 2.795, 6.497], [4.025, 3.578, 5.556], [0.525, 11.004, 13.978], [8.291, 9.524, 1.097], [8.791, 5.636, 8.388], [9.229, 6.095, 12.83], [5.668, 3.72, 1.131], [0.67, 14.409, 11.284], [4.24, 10.367, 0.964], [3.435, 6.577, 0.699], [10.603, 11.47, 9.274], [11.162, 2.714, 11.865], [13.711, 5.327, 13.405]]}}, "run_times": ["melt and quench on a learned NEP in LAMMPS, and an anneal on PET-MAD-S 1.6, 6 runs (98 to 102 atoms): 755 to 1,048 s each on 4 vCPUs (AMD EPYC, Intel Xeon).", "r²SCAN+rVV10 relaxation in VASP, 6 runs (98 to 102 atoms): 772 to 2,384 s each on 16 vCPUs (AMD EPYC).", "r²SCAN response to a field in VASP (98 atoms): 8,308 s on 16 vCPUs (AMD EPYC).", "r²SCAN+rVV10 force constants in VASP (98 atoms): 621 s on 16 vCPUs (AMD EPYC).", "r²SCAN+rVV10 elastic constants in VASP, 6 runs (98 to 102 atoms): 860 to 2,041 s each on 16 vCPUs (AMD EPYC, Intel Xeon).", "HSE06 levels in VASP, 4 runs (98 to 102 atoms): 167 to 259 s each on 16 vCPUs (AMD EPYC, Intel Xeon).", "r²SCAN optical spectrum in VASP, 4 runs (98 to 102 atoms): 778 to 1,015 s each on 16 vCPUs (AMD EPYC).", "r²SCAN response to a field in VASP, with no result, 3 runs: 141 to 9,679 s each on 16 vCPUs (AMD EPYC)."]}